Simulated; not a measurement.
{"material": "amorphous As₅Se₉₅", "nominal_atomic_percent": {"As": 5.0, "Se": 95.0}, "how_its_cells_were_made": "A learned potential (a NEP) cooled 6 melts of about 99 atoms (starting temperature 1200 K) at 0.7 K/ps, under 0.3 GPa, and another, PET-MAD, annealed them. VASP, in r²SCAN+rVV10 without spin, then relaxed each glass's atoms and volume at 0 K. The melts were cooled under a load, which was chosen to bring six trial glasses near their measured densities. So fast a quench leaves more disorder than a real glass has, and the composition may really crystallise or unmix.", "cell": "Number 1 of 6. One cell's values scatter about the glass's.", "atoms_in_the_cell": {"As": 4, "Se": 93}, "structure": {"method": "A learned potential's quench, last relaxed in r²SCAN+rVV10 by our DFT code.", "cubic_cell_side_angstrom": 14.439, "positions_angstrom": {"As": [[0.83, 9.99, 8.26], [9.2, 4.16, 0.16], [0.67, 2.23, 11.28], [13.99, 13.05, 9.88]], "Se": [[1.91, 13.45, 4.56], [12.17, 4.28, 2.29], [3.57, 2.1, 1.91], [2.98, 5.1, 3.25], [4.92, 10.24, 9.58], [7.3, 14.22, 3.03], [1.87, 1.46, 4.94], [1.22, 2.57, 8.23], [3.44, 11.97, 9.87], [2.98, 5.28, 9.19], [13.06, 4.4, 9.29], [2.05, 6.63, 1.61], [9.5, 14.12, 6.49], [4.89, 2.18, 7.93], [5.73, 1.0, 12.22], [5.86, 9.4, 5.54], [2.86, 7.49, 6.06], [5.96, 5.27, 1.17], [8.45, 10.24, 14.1], [2.55, 2.66, 12.75], [1.15, 13.32, 2.38], [0.16, 9.9, 5.92], [5.87, 3.07, 4.3], [9.37, 11.96, 0.95], [2.22, 11.9, 7.83], [3.0, 0.86, 8.16], [6.05, 12.8, 7.14], [11.83, 7.56, 12.43], [4.47, 9.29, 2.16], [8.04, 7.15, 11.97], [13.17, 10.98, 9.02], [6.47, 14.15, 10.41], [12.73, 11.09, 2.67], [7.88, 11.96, 2.84], [4.03, 9.3, 14.24], [7.75, 3.76, 10.29], [6.25, 0.25, 0.98], [8.15, 8.77, 5.52], [8.71, 0.21, 10.26], [4.35, 6.51, 4.46], [4.03, 6.36, 11.2], [5.88, 1.41, 5.92], [5.61, 11.61, 5.02], [4.47, 2.86, 11.41], [12.71, 12.9, 11.91], [10.12, 6.09, 11.79], [10.12, 2.76, 12.87], [14.4, 9.98, 12.03], [12.1, 7.66, 8.04], [13.2, 1.01, 6.99], [9.67, 0.58, 13.7], [9.05, 7.14, 2.08], [7.59, 4.58, 4.97], [10.83, 6.76, 6.25], [9.07, 9.09, 3.36], [9.45, 3.16, 5.18], [6.92, 11.08, 12.54], [6.9, 11.24, 8.55], [13.91, 6.17, 7.99], [9.01, 2.54, 1.99], [14.24, 4.5, 11.32], [2.54, 10.07, 3.07], [2.96, 8.41, 11.32], [1.45, 2.67, 1.43], [6.91, 4.01, 13.86], [7.0, 7.35, 0.89], [13.38, 5.26, 4.07], [8.19, 6.74, 8.33], [0.28, 10.58, 14.28], [12.39, 10.62, 0.39], [0.2, 2.15, 3.61], [7.9, 8.4, 9.98], [13.25, 13.39, 2.58], [12.1, 7.23, 4.34], [10.66, 1.0, 1.34], [13.63, 1.74, 13.11], [10.92, 10.84, 5.9], [12.44, 0.32, 9.07], [3.98, 14.24, 1.19], [11.5, 0.08, 5.42], [8.46, 2.15, 8.63], [10.07, 3.49, 7.42], [3.95, 7.17, 8.07], [6.55, 5.15, 8.84], [1.92, 4.22, 6.8], [0.7, 7.77, 11.81], [10.07, 12.07, 7.65], [13.18, 4.98, 0.31], [12.43, 7.25, 0.25], [14.26, 13.91, 13.33], [13.14, 11.72, 5.69], [4.83, 11.41, 13.58], [0.99, 8.11, 2.96]]}}, "density": {"method": "The volume that VASP's r²SCAN+rVV10 gave after the learned potential's quench.", "known_error": "It was about 4% under the measured density in 32 chalcogenide glasses and films.", "g_per_cm3": 4.22}, "thermal_conductivity": {"method": "Calculated by the harmonic theory of Allen and Feldman, in r²SCAN+rVV10 without spin, by our plane-wave PAW DFT code. That relaxed the cell's atoms again at its volume, to 0.003 eV/Å, and found its force constants by perturbation theory, at 300 eV and Γ. They were interpolated to 4×4×4 wavevectors. The long-ranged forces of the Born charges are left out in this cell, where the filled and empty levels at that k-point, which may be a defect's, lie within 0.5 eV, and the levels there are smeared by 0.05 eV. A mode's diffusivity sums its couplings to the others by the heat flux, and we gave that sum's delta function a Gaussian's standard deviation of 0.35 meV, which is four spacings of the lower half of the modes. The modes have Bose–Einstein statistics, and the structure is frozen at every temperature. Anharmonicity, the long free paths of sound waves, any electrons' heat and a film's interfaces are left out.", "known_error": "It usually reads low, and it failed its check on changes. For about 35 chalcogenide glasses and films at room temperature, it gave a median of about 0.75 of the measured value, and 0.6 to 1.15 for eight in ten. Most bulk selenides read about 0.7, as did Ge₂Sb₂Te₅, the best-measured film, while one laboratory's films and two Te-rich glasses mostly read high. It followed the changes among bulk Ge–Ga–Se glasses, but among like tellurides it did worse than assuming none. Other temperatures are unchecked, and many such glasses soften or crystallise below 600 K.", "at_300_k_w_per_m_k": 0.128, "along_x_y_and_z_at_300_k_w_per_m_k": [0.107, 0.131, 0.148], "by_temperature_w_per_m_k": {"100 K": 0.12, "150 K": 0.125, "200 K": 0.127, "250 K": 0.128, "300 K": 0.128, "400 K": 0.129, "500 K": 0.129, "600 K": 0.129}}, "run_times": ["r²SCAN+rVV10 relaxation, perturbation theory and Allen–Feldman sums in our DFT code (97 atoms): 898 s on 16 vCPUs (AMD EPYC)."]}